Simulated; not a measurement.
{"formula": "Bi12TiO20", "space_group": "I23", "property": "core-level binding energy in X-ray photoemission", "of": {"line": "Bi 4f7/2"}, "method": {"name": "HSE06 without the valence electrons' spin–orbit coupling, with a core electron taken out of one atom in a supercell of 33 atoms, and the valence electrons relaxed (ΔSCF)", "program": "dft", "known_error": "In our tests without moments, this calculation in HSE06 put 15 measured lines of elements past Ti too low by 0.4 to 2.8 eV, so only differences between one element's crystals should be set against measurements."}, "notes": ["The hole leaves the supercell charged. The DFT code adds 0.45 eV for its periodic images, with the electrons' permittivity of 5.7 that it gives in r²SCAN.", "Counted from the valence band's top, an energy tells as much of that top as of the atom's charge, and a spectrum that is counted from the Fermi level would lie higher.", "The energies are the calculation's own, with no measured line to set their scale. In the supercell, the DFT code's search for a lower state of the electrons was off. Satellites, vibrations and surfaces are left out.", "The remaining notes are on the crystal's structure and ground state.", "With spin–orbit coupling a gap in r²SCAN is usually too narrow, so it needn't be nearer the real one than the gap without."], "caution": "The crystal's structure or ground state is in some doubt; see the notes after the results.", "structure": {"cell": {"a": 10.217}, "sites": [["Bi", "24f", 0.0159, 0.1769, 0.3189], ["Ti", "2a", 0, 0, 0], ["O", "8c", 0.1932, 0.1932, 0.1932], ["O", "8c", 0.3967, 0.3967, 0.3967], ["O", "24f", 0.0125, 0.3667, 0.7478]], "relaxed_in": "r²SCAN", "starting_structure": "a calculated one from the Materials Project"}, "values": {"binding_energy_from_the_valence_band_top_eV": 155.34, "counted_from": "the valence band's top"}, "ground_state": {"method": "r²SCAN", "program": "dft", "energy_above_hull_meV_per_atom": 0, "magnetic_order": "none"}, "notes_on_the_results": {"notes": ["The same calculation in plain r²SCAN gives 157.04 eV. Part of that difference is the core's own, and alike in all of the element's crystals.", "The remaining notes are on the crystal's structure and ground state.", "The ground state's band edges weren't searched for again with spin–orbit coupling, so its gap with that may be too wide.", "Without spin–orbit coupling, a wide gap in r²SCAN of an oxide of Bi is typically within about 10% of the measured edge of absorption."]}, "run_times": {"this_property": ["HSE06 single point (33 atoms, 2×2×2 k-mesh): 2.5 min on 16 vCPUs (Intel Xeon).", "r²SCAN DFPT permittivity and Born charges with their ground state (33 atoms, 32 k-points, 160-point k-mesh for the field's response in a reduced basis): 24 min on 16 vCPUs (Intel Xeon).", "pydefect, image-charge correction: 2 s on 4 vCPUs (AMD EPYC).", "HSE06 ΔSCF core-level binding energy from a ground state and a spin-polarised core-hole run (33 atoms, 2×2×2 k-mesh): 7.4 min on 16 vCPUs (AMD EPYC).", "r²SCAN single point (33 atoms, 2×2×2 k-mesh): 8 s on 4 vCPUs (AMD EPYC).", "r²SCAN ΔSCF core-level binding energy from a ground state and a spin-polarised core-hole run (33 atoms, 2×2×2 k-mesh): 17 s on 16 vCPUs (AMD EPYC).", "Together these used 9.1 vCPU-hours."]}}